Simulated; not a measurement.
{"formula": "Tl3CoCl6", "space_group": "Cmc2_1", "property": "Bader charges", "method": {"name": "r²SCAN+U+rVV10 (U = 2.3 eV on Co), with Bader's analysis of the density", "program": "our DFT code", "known_error": "In our tests on over 100 crystals, our DFT code's and VASP's mean charges of an element differed by 0.01 e in the median, and by about 0.3 e at most, in perchlorates, where our DFT code's match a calculation with all the electrons."}, "notes": ["Sites are numbered by element in the order of the structure's list, and are given only where an element's atoms differ by 0.05 e or more.", "A Bader charge is not an oxidation state: in a salt it's usually smaller, and in an alloy it also counts how the atoms share the space.", "Our own script averages the atoms' charges, and gives any maximum of the density on a bond between two like atoms of a non-metal or metalloid to those atoms.", "Electrons between the atoms, as in an electride, count as an atom's unless the density has a maximum there.", "The values leave out spin–orbit coupling.", "The remaining notes are on the crystal's structure and ground state.", "r²SCAN+U+rVV10 can choose the wrong magnetic order, or give one to a crystal that really has none."], "caution": "The crystal's structure or ground state is in some doubt; see the notes after the results.", "values": {"mean_charges_e": {"Tl": 0.84, "Co": 1.23, "Cl": -0.63}, "charges_of_unlike_sites_e": {"Tl1": 0.77, "Tl2": 0.88}, "mean_basin_volumes_Å3": {"Tl": 29.1, "Co": 12.9, "Cl": 31.3}}, "structure": {"cell": {"a": 10.933, "b": 14.77, "c": 7.303}, "sites": [["Tl", "4a", 0, 0.1223, 0], ["Tl", "8b", 0.1905, 0.3987, 0.0144], ["Co", "4a", 0, 0.3156, 0.5804], ["Cl", "4a", 0, 0.2987, 0.2743], ["Cl", "4a", 0, 0.4609, 0.6866], ["Cl", "8b", 0.1714, 0.254, 0.7043], ["Cl", "8b", 0.1634, 0.0032, 0.2604]], "relaxed_in": "r²SCAN+U+rVV10 (U = 2.3 eV on Co)", "starting_structure": "a calculated one from the Alexandria database"}, "ground_state": {"method": "r²SCAN+U+rVV10", "program": "our DFT code", "energy_above_hull_meV_per_atom": 124, "magnetic_order": "ferromagnetic", "kind_of_order_is_decided_in_this_method": false}, "notes_on_the_results": {"notes": ["The basins leave out 2% of the cell, where the density is under 0.001 electrons per bohr³.", "The remaining notes are on the crystal's structure and ground state.", "The crystal's strongest bonds, judged by their lengths, formed chains before its relaxation, and now form a three-dimensional network.", "The magnetic order is undecided, since the lowest states are too close to rank with confidence.", "The crystal comes out as a metal with its U, which suits insulators: a U favours moments, and an order of charges or orbitals that would open a gap can be missed."]}, "run_times": {"this_property": ["Our DFT code, r²SCAN+U+rVV10 single point with Bader charges (20 atoms, 180 k-points, spin-polarised): 5.7 min on 16 vCPUs (Intel Xeon)."]}}